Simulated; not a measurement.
{"formula": "Rb3As2", "space_group": "C2/c", "property": "Bader charges", "method": {"name": "r²SCAN+rVV10, with Bader's analysis of the density", "program": "our DFT code", "known_error": "In our tests on over 100 crystals, our DFT code's and VASP's mean charges of an element differed by 0.01 e in the median, and by about 0.3 e at most, in perchlorates, where our DFT code's match a calculation with all the electrons."}, "notes": ["A Bader charge is not an oxidation state: in a salt it's usually smaller, and in an alloy it also counts how the atoms share the space.", "Our own script averages the atoms' charges, and gives any maximum of the density on a bond between two like atoms of a non-metal or metalloid to those atoms.", "Electrons between the atoms, as in an electride, count as an atom's unless the density has a maximum there."], "caution": "The crystal's structure or ground state is in some doubt; see the notes after the results.", "values": {"mean_charges_e": {"Rb": 0.72, "As": -1.08}, "mean_basin_volumes_Å3": {"Rb": 30.2, "As": 44.2}}, "structure": {"cell": {"a": 8.995, "b": 9.05, "c": 9.068, "beta": 103.93}, "sites": [["Rb", "4e", 0, 0.1674, 0.25], ["Rb", "8f", 0.2162, 0.4565, 0.9861], ["As", "8f", 0.0865, 0.2198, 0.6677]], "relaxed_in": "r²SCAN+rVV10", "starting_structure": "a calculated one, made by putting other elements into a structure from the Materials Project or the Crystallography Open Database and relaxing it with the learned potential PET-OMat"}, "ground_state": {"method": "r²SCAN+rVV10", "program": "our DFT code", "energy_above_hull_meV_per_atom": 19, "magnetic_order": "ferromagnetic", "kind_of_order_is_decided_in_this_method": false}, "notes_on_the_results": {"notes": ["The remaining notes are on the crystal's structure and ground state.", "The magnetic order is undecided, since a rougher run with opposed spins, which are slight within the atomic spheres, ended near or below parallel spins and wasn't followed up. DFT often gives a metal weak moments that the real one lacks, so this one's may not be real."]}, "run_times": {"this_property": ["Our DFT code, r²SCAN+rVV10 single point with Bader charges (10 atoms, 294 k-points, spin-polarised): 1.9 min on 16 vCPUs (Intel Xeon)."]}}